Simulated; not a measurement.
{"formula": "Pd2HfGe", "space_group": "Cmcm", "property": "optical response and colour of a metal", "method": {"name": "r²SCAN", "program": "dft", "known_error": "In our tests on 21 metals, its reflectance near 633 nm missed the measured one by 4 percentage points in the median, but by 19 to 28 in copper, TiN and AuAl₂, and in an earlier test by 38 in VN."}, "notes": ["The spectrum is that of independent particles, without local fields or spin–orbit coupling. The free electrons' damping isn't calculated, but taken as 0.1 eV. The transitions between bands are smeared by 0.1 eV, and their lifetimes, which would smooth peaks and dips, are left out.", "A reflectance is a flat surface's at normal incidence, and the colour is that of its mirror reflection in daylight. They and ε are means over polarisations. The film is free-standing and has that mean ε, and the sunlight is AM1.5G. The sphere is far smaller than the wavelength, and a value for a range is a mean over photon energy.", "The lowest plasmon is taken as the first energy at which ε₁ rises through zero with an ε₂ under 2, or under 5 if that zero is sharp. The strongest peak of energy loss can lie far higher. Over 8 eV ε₁ often grazes zero, so the plasmon can be many eV wide, and another zero could have counted. Its energy hasn't been tested against measurement."], "structure": {"cell": {"a": 3.743, "b": 9.94, "c": 7.081}, "sites": [["Pd", "8f", 0, 0.132, 0.0524], ["Hf", "4c", 0, 0.4501, 0.25], ["Ge", "4c", 0, 0.7345, 0.25]], "relaxed_in": "r²SCAN", "starting_structure": "a calculated one from the Alexandria database"}, "values": {"unscreened_plasma_energy_of_free_electrons_eV": 4.18, "least_unscreened_plasma_energy_over_polarisations_eV": 3.18, "polarisation_of_plasmon_and_onset": "along a", "lowest_plasmon_eV": 16.18, "interband_onset_eV": null, "reflectance_percent": {"450 nm": 49, "550 nm": 49, "633 nm": 51, "650 nm": 52}, "permittivity_at_633_nm": {"ε1": 4.2, "ε2": 20}, "interband_ε2": {"0.5 eV": 34, "0.75 eV": 20, "1 eV": 9.6, "1.25 eV": 13, "1.5 eV": 23, "2 eV": 19, "3 eV": 14, "5 eV": 8.4}, "colour_CIELAB": {"L*": 76, "a*": 0, "b*": 0, "C*": 0}, "sunlight_absorbed_by_an_opaque_piece_percent": 48, "daylight_through_a_10_nm_film_percent": 23, "width_of_hyperbolic_range_eV": 0.0, "absorption_of_a_small_sphere_in_water_um2_per_um3": {"400 to 700 nm": 13, "700 to 1350 nm": 5.5}, "mean_interband_ε2_from_800_to_2500_nm": 18}, "ground_state": {"method": "r²SCAN", "program": "dft", "energy_above_hull_meV_per_atom": 97, "magnetic_order": "none"}, "notes_on_the_results": {"notes": ["The free electrons' plasma energy is 4.18 eV (5.2 along a, 3.2 along b and 3.9 along c). The plasmon is given for light polarised along a, where the crystal conducts best. That polarisation's ε₁ first rises through zero at 1.12 eV, but with an ε₂ of 7.4 that is too damped to count as a plasmon. The lowest zero that is sharp, or has little loss, is the plasmon at 16.18 eV.", "Up to 8 eV, the mean ε₂ of the transitions between bands has a local peak of 25 at 1.6 eV. For light polarised along a, the ε₂ of the transitions between bands is already over 1 at 0.3 eV, the lowest energy that is looked at, so no onset is given. A clear window, in which it stays under 1 just above the plasmon, is looked for only where the plasmon lies under 5 eV.", "At 633 nm, depending on the polarisation, it reflects 46% along a, 55% along b and 51% along c, a contrast of 9 points.", "Between 0.5 and 5 eV, a small sphere of it in water absorbs with its most prominent peak at 1.06 eV, where its cross-section for each volume is 8.8 μm² per μm³ and ε is −4.5 + 6.9i for the polarisation that absorbs most. By 5 eV that cross-section has risen further, to 53. The sphere's plasmon needs ε₁ near −3.5 and a small ε₂.", "From 6.70 eV to 7.69 eV, ε₁ is negative for one polarisation and positive for another, and that is the widest of several such stretches. But to count as hyperbolic it has to be larger in size than ε₂ in both, and no such range is 0.05 eV wide. Within that stretch it comes nearest at 6.92 eV, where ε is −1.4 + 5.9i along a, 0.27 + 5.7i along b and 0.92 + 5.7i along c."]}, "run_times": {"this_property": ["r²SCAN single point with independent-particle optics (8 atoms, 432 k-points, 216-point k-mesh for the optics, 148 bands, k·p interpolation between the k-points): 1.7 min on 4 vCPUs (AMD EPYC)."]}}